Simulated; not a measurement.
{"formula": "Ca2EuAsCl3", "space_group": "P4/mmm", "property": "band gap", "method": {"name": "HSE06, without phonons or spin–orbit coupling", "program": "our DFT code", "known_error": "In our tests on three rock-salt chalcogenides of divalent europium, HSE06's gap was 1 to 1.5 eV narrower than the measured one, and we have no test on its other compounds."}, "notes": ["With divalent europium this gap depends on the code: VASP's is usually about 0.3 eV narrower than our DFT code's.", "HSE06 with spin–orbit coupling isn't set up here for magnets.", "The remaining notes are on the crystal's structure and ground state.", "r²SCAN can make the volume of a compound of divalent Eu 5% too small."], "caution": "The crystal's structure or ground state is in some doubt; see the notes after the results.", "values": {"band_gap_eV": 1.34, "gap_type": "direct", "valence_top_at": "Γ", "conduction_bottom_at": "Γ", "least_direct_gap_eV": 1.34, "band_gap_with_spin_orbit_eV": null}, "structure": {"cell": {"a": 5.759, "c": 5.87}, "sites": [["Ca", "2e", 0, 0.5, 0.5], ["Eu", "1a", 0, 0, 0], ["As", "1b", 0, 0, 0.5], ["Cl", "1d", 0.5, 0.5, 0.5], ["Cl", "2f", 0, 0.5, 0]], "relaxed_in": "r²SCAN+rVV10", "starting_structure": "a calculated one from the Open Quantum Materials Database"}, "ground_state": {"method": "r²SCAN+rVV10", "program": "our DFT code", "energy_above_hull_meV_per_atom": 22, "band_gap_eV": 0.0, "magnetic_order": "ferromagnetic", "kind_of_order_is_decided_in_this_method": false}, "notes_on_the_results": {"notes": ["Both edges belong to the majority spin.", "The structure was relaxed as a metal's, since r²SCAN+rVV10 leaves it no gap.", "The remaining notes are on the crystal's structure and ground state.", "The magnetic order is undecided, since the lowest states are too close to rank with confidence.", "The gap depends on the order: in r²SCAN+rVV10 and on the same k-points, another state, with opposed spins and no net moment, has a gap of 0.25 eV.", "r²SCAN puts europium's filled 4f states too high, which often closes a gap, and then makes its magnetic order unreliable. In that functional the crystal's electrons nearly fill whole bands, so the real one may well be a semiconductor.", "r²SCAN+rVV10 can choose the wrong magnetic order in a metal."]}, "run_times": {"this_property": ["Our DFT code, HSE06 single point with band energies (7 atoms, 5×5×5 k-mesh, bands at 11 k-points, spin-polarised): 44 s on 16 vCPUs (Intel Xeon)."]}}